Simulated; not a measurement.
{"formula": "Li3MnTi2S6", "space_group": "C2/m", "property": "a calculation that gave no result", "of": {"calculation": "a fit to the energies of spin orders", "settings": {"transition": "Néel"}}, "method": {"name": "a fit to the energies of spin orders, for the crystal as relaxed in r²SCAN", "program": "The DFT code for the ground state"}, "notes": ["The remaining notes are on the crystal's structure and ground state.", "r²SCAN can choose the wrong magnetic order, or give one to a crystal that really has none."], "caution": "The crystal's structure or ground state is in some doubt; see the notes after the results.", "structure": {"cell": {"a": 6.19, "b": 10.656, "c": 6.373, "beta": 108.6}, "sites": [["Li", "2a", 0, 0, 0], ["Li", "4g", 0, 0.3287, 0], ["Mn", "2d", 0, 0.5, 0.5], ["Ti", "4h", 0, 0.156, 0.5], ["S", "4i", 0.2384, 0, 0.7441], ["S", "8j", 0.2502, 0.3283, 0.7291]], "relaxed_in": "r²SCAN", "starting_structure": "a calculated one from the Alexandria database"}, "ground_state": {"method": "r²SCAN", "program": "dft", "energy_above_hull_meV_per_atom": 9, "magnetic_order": "antiferromagnetic"}, "notes_on_the_results": {"notes": ["The calculation in r²SCAN gave no ordering temperature. The couplings were to be fitted to the energies of collinear orders. 15 runs were made, in cells of up to 24 atoms, of which 5 are left out, for moments that changed their sizes or directions. The k-meshes have 48 to 100 points. That leaves too few to fix the couplings, so there are no values. Spins that turn over or change size with their order don't follow a Heisenberg model.", "The remaining notes are on the crystal's structure and ground state.", "Calculated moments can open a gap as narrow as this crystal's in one that is really a metal, as r²SCAN's do in TaSe₂, though a real gap may also be wider."]}, "run_times": {"this_calculation": ["r²SCAN single point, 12 runs (24 atoms, spin-polarised): from 7 s to 25 s (both of those: 48 k-points) on 16 vCPUs, summing to 2.9 min.", "r²SCAN single point, 3 runs (12 atoms, 100 k-points, spin-polarised): 18 to 38 s each on 4 vCPUs (Intel Xeon), summing to 78 s.", "Together these used 51 vCPU-minutes."]}}